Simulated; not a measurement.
{"formula": "Hf4MnN2", "space_group": "Cmcm", "property": "orbital make-up of the electronic states", "method": {"name": "r²SCAN, with Löwdin's projections of the states", "program": "our DFT code", "known_error": "In our tests on 61 crystals, our DFT code and VASP agreed within 0.05 eV on a centre and 1 point on a share nine times in ten, but another choice of orbitals often changes a share by 10 to 60% of itself, and typically moves a centre by 0.1 eV, or by 0.3 for an early metal's d and 0.7 for a metal's p."}, "notes": ["Our DFT code projects the states on free atoms' orbitals, made orthogonal by Löwdin's method, and our own script averages over energy, so counts and shares are approximate.", "A shell's centre is the mean energy of the middle 80% of its filled states, over all its element's atoms, and its marks are the means around their 10% and 90% points. Its count includes its share of the bonds, so a formally empty shell has one too.", "What a shell has below the lowest energy that is counted, as in the 2s bands of N, O and F, is left out, so its count can be short.", "Energies are from the Fermi level, and states are counted down to −12 eV. A shell may have gaps between its marks, so its centre is a mean and needn't be a level. Weight in a distant band can pull a mark far out, and the centre too.", "Densities of states are of both spins, and are converged to about 5%, except beside narrow peaks and in dips. Those at the Fermi level are averaged over about 0.1 eV, so beside a steep edge they take in its tail.", "The rest of the states lies in shells that aren't named, such as most elements' outer s, or in no orbital, as between the atoms. Most metals' empty p shells aren't projected on, so their neighbours' counts and shares take in part of that weight.", "These states are calculated without spin–orbit coupling, which would split Hf 5d.", "The remaining notes are on the crystal's structure and ground state.", "r²SCAN can give a metal moments that are too large, or that the real one lacks, and can choose the wrong order."], "structure": {"cell": {"a": 3.259, "b": 11.016, "c": 11.483}, "sites": [["Hf", "4a", 0, 0, 0], ["Hf", "4c", 0, 0.4262, 0.25], ["Hf", "8f", 0, 0.268, 0.6119], ["Mn", "4c", 0, 0.1063, 0.25], ["N", "8f", 0, 0.3656, 0.0573]], "relaxed_in": "r²SCAN", "starting_structure": "a calculated one from the Alexandria database"}, "values": {"filled_shells": {"Hf 5d": {"electrons_per_atom": 2.8, "centre_eV": -2.59, "lower_mark_eV": -5.9, "upper_mark_eV": -0.5}, "Mn 3d": {"electrons_per_atom": 5.7, "centre_eV": -2.14, "lower_mark_eV": -3.0, "upper_mark_eV": -0.6}, "N 2p": {"electrons_per_atom": 4.1, "centre_eV": -5.13, "lower_mark_eV": -6.5, "upper_mark_eV": -3.2}}, "states_at_the_fermi_level_per_eV_per_atom": 0.39, "mean_states_per_eV_per_atom_in_ranges_from_the_fermi_level": {"−1.5 to 0 eV": 0.64, "−0.3 to 0 eV": 0.48, "0 to 0.3 eV": 0.44, "0 to 1.5 eV": 0.48}, "shares_at_the_fermi_level_percent": {"Hf 5d": 60, "Mn 3d": 25, "N 2p": 4, "the rest": 11}, "states_at_the_fermi_level_per_eV_per_atom_of_its_element": {"Hf 5d": 0.41, "Mn 3d": 0.68, "N 2p": 0.053}}, "ground_state": {"method": "r²SCAN", "program": "our DFT code", "energy_above_hull_meV_per_atom": 62, "magnetic_order": "antiferromagnetic"}, "notes_on_the_results": {"notes": ["Within 1.5 eV of the Fermi level the density of states, per eV and atom and averaged over about 0.1 eV, is highest (0.84) at −1.40 eV. Within 1.5 eV of the Fermi level it is lowest (0.32) at +0.50 eV."]}, "run_times": {"this_property": ["Our DFT code, r²SCAN single point with density of states (14 atoms, 363 k-points, 2,646-point k-mesh for the density of states, spin-polarised): 20 min on 16 vCPUs (Intel Xeon)."]}}